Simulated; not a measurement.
{"formula": "Sr4Pd3In", "space_group": "Pmm2", "property": "Bader charges", "method": {"name": "r²SCAN, with Bader's analysis of the density", "program": "our DFT code", "known_error": "In our tests on over 100 crystals, our DFT code's and VASP's mean charges of an element differed by 0.01 e in the median, and by about 0.3 e at most, in perchlorates, where our DFT code's match a calculation with all the electrons."}, "notes": ["A Bader charge is not an oxidation state: in a salt it's usually smaller, and in an alloy it also counts how the atoms share the space.", "Our own script averages the atoms' charges, and gives any maximum of the density on a bond between two like atoms of a non-metal or metalloid to those atoms.", "Electrons between the atoms, as in an electride, count as an atom's unless the density has a maximum there."], "values": {"mean_charges_e": {"Sr": 1.3, "Pd": -1.42, "In": -0.93}, "mean_basin_volumes_Å3": {"Sr": 22.1, "Pd": 36.5, "In": 39.1}}, "structure": {"cell": {"a": 4.411, "b": 4.636, "c": 11.59}, "sites": [["Sr", "1a", 0, 0, 0], ["Sr", "1b", 0, 0.5, 0.3092], ["Sr", "1c", 0.5, 0, 0.5191], ["Sr", "1d", 0.5, 0.5, 0.7766], ["Pd", "1a", 0, 0, 0.7175], ["Pd", "1b", 0, 0.5, 0.5804], ["Pd", "1c", 0.5, 0, 0.2152], ["In", "1d", 0.5, 0.5, 0.0934]], "relaxed_in": "r²SCAN", "starting_structure": "a calculated one from the Alexandria database"}, "ground_state": {"method": "r²SCAN", "program": "our DFT code", "energy_above_hull_meV_per_atom": 54, "magnetic_order": "none"}, "run_times": {"this_property": ["Our DFT code, r²SCAN single point with Bader charges (8 atoms, 384 k-points): 51 s on 4 vCPUs (AMD EPYC)."]}}